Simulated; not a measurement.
{"formula": "Sn3N4", "space_group": "Fd-3m", "property": "relaxed structure and ground state", "method": {"name": "MS2", "program": "VASP 6.6.1", "in_general": "The crystal is relaxed with density functional theory in VASP, a plane-wave PAW code, using MS2, a meta-GGA functional, with spin. DFT starts from a learned potential's guess (PET-MAD or PET-OMat) where that lies near the starting structure, and from the starting structure too where the guess goes far. A few collinear magnetic orders are tried wherever a moment survives, and the relaxation keeps the starting symmetry unless such an order lowers it. All this is at 0 K, for perfectly ordered crystals, without zero-point energy, spin–orbit coupling, a Hubbard U or long-range dispersion forces. VASP gives the energies, forces and stresses, and our own optimiser moves the atoms and the cell, with the stress corrected for the finite cutoff. In our tests, runs on one structure settled in states up to 0.17 eV per atom apart, and volumes were up to 8% too small."}, "structure": {"origin_choice": 2, "cell": {"a": 9.039}, "sites": [["Sn", "8a", 0.125, 0.125, 0.125], ["Sn", "16d", 0.5, 0.5, 0.5], ["N", "32e", 0.2591, 0.2591, 0.2591]], "relaxed_in": "MS2", "starting_structure": "a calculated one from the Materials Project", "before_relaxation": {"space_group": "Fd-3m", "origin_choice": 2, "cell": {"a": 9.048}, "sites": [["Sn", "8a", 0.125, 0.125, 0.125], ["Sn", "16d", 0.5, 0.5, 0.5], ["N", "32e", 0.259, 0.259, 0.259]]}}, "values": {"volume_Å3_per_atom": 13.19, "density_g_per_cm3": 7.41, "formation_energy_eV_per_atom": 0.129, "band_gap_eV": 0.62, "least_direct_gap_eV": 0.62, "magnetic_order": "none"}, "notes_on_the_results": {"notes": ["Relaxed Sn₃N₄: space group Fd-3m, 14 atoms in the primitive cell, 13.19 Å³ per atom, 7.41 g/cm³", "Neighbours: Sn1 has 4 N at 2.10 Å [SnN₄ tetrahedron]. Sn2 has 6 N at 2.18 Å [SnN₆ octahedron, angles 86 to 94°]. N has 4 Sn (1 at 2.10 and 3 at 2.18 Å). The shortest Sn–Sn distance is 3.20 Å.", "Formation energy: 0.129 eV per atom, from white Sn (space group I4_1/amd; MS2 puts this form 43 meV per atom lower than grey Sn) and N₂ molecules.", "Magnetism: no moments survive from a start with parallel spins.", "Band gap (MS2): 0.62 eV, direct, at Γ."]}, "run_times": {"this_calculation": ["VASP, MS2 single point, 2 runs (14 atoms): 2.8 min (3×3×3 k-mesh, spin-polarised, light settings) and 2.8 min (5×5×5 k-mesh) on 4 vCPUs (AMD EPYC).", "The learned potential PET-OMat, finite-difference Hessian to precondition DFT's relaxation (14 atoms): 13 s on 4 vCPUs (AMD EPYC).", "VASP, MS2 relaxation (14 atoms, 4×4×4 k-mesh, 3 steps): 9.1 min on 4 vCPUs (AMD EPYC).", "VASP, MS2 single point with band energies (14 atoms, 5×5×5 k-mesh, bands at 56 k-points): 16 min on 4 vCPUs (AMD EPYC).", "Together these used 2.1 vCPU-hours."]}}